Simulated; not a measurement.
{"formula": "Sr2TiIrO6", "space_group": "Fm-3m", "property": "magnetocrystalline anisotropy and orbital moments", "method": {"name": "r²SCAN with spin–orbit coupling, by second variation with a local stand-in for r²SCAN's exchange–correlation kernel in the spins' response", "program": "dft", "known_error": "On 20 ferromagnetic metals in our tests, given their measured structures and orders, it had the measured easy direction for 15 and the anisotropy constant within a factor of two for 10, but another order can reverse its sign."}, "notes": ["These values belong to the calculated collinear order, which may well not be the real one, and another order would have others.", "The finest k-mesh has 343 points, with 76 empty bands and a smearing of 0.1 eV.", "By its cubic symmetry the crystal has no anisotropy of second order.", "The remaining notes are on the crystal's structure and ground state.", "Without a U, r²SCAN can turn an insulating oxide or halide with moments into a metal.", "r²SCAN can give a metal moments that are too large, or that the real one lacks, and can choose the wrong order."], "caution": "The crystal's structure or ground state is in some doubt; see the notes after the results.", "structure": {"cell": {"a": 7.847}, "sites": [["Sr", "8c", 0.25, 0.25, 0.25], ["Ti", "4a", 0, 0, 0], ["Ir", "4b", 0.5, 0.5, 0.5], ["O", "24e", 0.2475, 0, 0]], "relaxed_in": "r²SCAN", "starting_structure": "a calculated one from the Alexandria database"}, "values": {"anisotropy_constant_MJ_per_m3": null}, "ground_state": {"method": "r²SCAN", "program": "dft", "energy_above_hull_meV_per_atom": 0, "magnetic_order": "ferromagnetic"}, "notes_on_the_results": {"notes": ["None of the figures below is given as a value, since it is an oxide or a halide that comes out as a metal, which is often false and then spoils the anisotropy.", "Spin–orbit coupling is added to the collinear state by second variation. In r²SCAN the spin moments within atomic spheres are Ti −0.04, Ir 0.43, O 0.07 μB. The net spin moment gives μ₀M = 0.09 T.", "Orbital moments within atomic spheres, in second variation, with the spins along a, and positive where parallel to the atom's spin: Ti −0.002; Ir 0.161; O 0.010 μB.", "The remaining notes are on the crystal's structure and ground state.", "The Ir ions lie on a symmetry axis and, by a rough count from the net moment, may have their d level partly filled. Uniform strains that split it led to no clearly lower state, but no run started from a Jahn–Teller distortion that alternates from ion to ion. So r²SCAN could have missed a gap that needs such a distortion, or an order of the orbitals or charges.", "The moments vanish in a run with spin–orbit coupling, so the magnetic order that is given may exist only without it."]}, "run_times": {"this_property": ["r²SCAN single point with force-theorem magnetic anisotropy (10 atoms, 7×7×7 k-mesh, spin-polarised): 28 s on 4 vCPUs (AMD EPYC)."]}}